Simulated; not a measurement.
{"formula": "Mo5O14", "space_group": "P-1", "property": "a calculation that gave no result", "of": {"calculation": "a search for hops in a learned potential", "settings": {"ion": "O", "by": "interstitial"}}, "method": {"name": "a search for hops in a learned potential, for the crystal as relaxed in r²SCAN+U (U = 2.7 eV on Mo)", "program": "UPET 0.3.1, and the DFT code"}, "notes": ["The remaining notes are on the crystal's structure and ground state.", "The gap in r²SCAN+U may be too narrow, but a U on Mo or W can also open a gap in a crystal that is really a metal.", "r²SCAN+U can choose the wrong magnetic order, or give one to a crystal that really has none.", "With a U, an order of the d orbitals can distort a crystal far more than it really does."], "structure": {"cell": {"a": 5.479, "b": 6.744, "c": 30.921, "alpha": 91.07, "beta": 90.09, "gamma": 90.07}, "sites": [["Mo", "2i", 0.2261, 0.1998, 0.0349], ["Mo", "2i", 0.2318, 0.5462, 0.1306], ["Mo", "2i", 0.2403, 0.9087, 0.2255], ["Mo", "2i", 0.2423, 0.6273, 0.4179], ["Mo", "2i", 0.2471, 0.2774, 0.3188], ["Mo", "2i", 0.2572, 0.1258, 0.9178], ["Mo", "2i", 0.2592, 0.7723, 0.8194], ["Mo", "2i", 0.2618, 0.3958, 0.7278], ["Mo", "2i", 0.266, 0.0445, 0.6309], ["Mo", "2i", 0.2744, 0.6991, 0.5349], ["O", "2i", 0.0039, 0.0964, 0.197], ["O", "2i", 0.0136, 0.7495, 0.0951], ["O", "2i", 0.0171, 0.7888, 0.3996], ["O", "2i", 0.0199, 0.4349, 0.2986], ["O", "2i", 0.0355, 0.5873, 0.8566], ["O", "2i", 0.037, 0.2413, 0.7507], ["O", "2i", 0.0399, 0.8828, 0.6489], ["O", "2i", 0.0418, 0.5357, 0.5493], ["O", "2i", 0.0566, 0.9178, 0.9564], ["O", "2i", 0.2338, 0.4404, 0.3773], ["O", "2i", 0.2365, 0.7249, 0.1729], ["O", "2i", 0.2422, 0.4155, 0.0679], ["O", "2i", 0.2428, 0.0913, 0.2777], ["O", "2i", 0.2436, 0.765, 0.4798], ["O", "2i", 0.2573, 0.2647, 0.9797], ["O", "2i", 0.2578, 0.9143, 0.5681], ["O", "2i", 0.2617, 0.9397, 0.877], ["O", "2i", 0.2653, 0.5851, 0.7773], ["O", "2i", 0.2678, 0.2241, 0.6733], ["O", "2i", 0.443, 0.4181, 0.4563], ["O", "2i", 0.4582, 0.3821, 0.1486], ["O", "2i", 0.459, 0.0373, 0.0496], ["O", "2i", 0.4651, 0.0878, 0.3571], ["O", "2i", 0.4658, 0.7285, 0.2532], ["O", "2i", 0.4818, 0.2875, 0.8996], ["O", "2i", 0.4831, 0.9348, 0.799], ["O", "2i", 0.4839, 0.5932, 0.6955], ["O", "2i", 0.4869, 0.2488, 0.5951]], "relaxed_in": "r²SCAN+U (U = 2.7 eV on Mo)", "starting_structure": "a calculated one from the Materials Project"}, "ground_state": {"method": "r²SCAN+U", "program": "dft", "energy_above_hull_meV_per_atom": 6, "magnetic_order": "antiferromagnetic"}, "notes_on_the_results": {"notes": ["No barrier is given for interstitial O, since the search in the learned potential failed to reach the saddle of a hop that may decide the barrier. So DFT had no sound path to calculate. The search ran in the learned potential PET-OMat, in a supercell of 152 atoms that repeats every 8.7 Å, with the crystal's lattice held. The interstitial and its saddles were then relaxed again in a cell of 304 atoms (11.0 Å), whose energies are given. The potential has no notion of charge. In PET-OMat the perfect supercell is slightly unstable: relaxed from small random shifts, its atoms end up to 0.15 Å from their sites, and its energy falls by 0.5 meV per atom, or 0.08 eV in all. The hops are those of the distorted supercell, with one of each kind standing for the rest. The interstitial can rest in several forms. Form A is at (0.66, 0.36, 0.02), with 1 Mo at 1.68 Å (1 atom of Mo has moved 1.0 Å). Form B, which is 0.44 eV lower, is at (0.05, 0.53, 0.00), with 1 Mo at 1.70 Å. Form C, which is 0.01 eV higher, is at (0.16, 0.14, 0.48), with 1 Mo at 1.68 Å (1 atom of Mo has moved 1.0 Å). Form D, which is 0.14 eV higher, is at (0.45, 0.03, 0.50), with 1 Mo at 1.70 Å. Form E, which is 0.18 eV higher, is a pair of O atoms 2.79 Å apart that share one O9 site. Form G, which is 0.09 eV higher, is at (0.22, 0.10, 0.11), with 1 Mo at 1.67 Å. Form F is 0.32 eV higher and H is 0.16 eV higher. Energies are counted from the interstitial's lowest form. The interstitial's lowest hop is one from form G to form E, in which 2 atoms move together, by 2.11 and 2.11 Å, with its saddle at 1.28 eV. Of 320 candidate hops, 1 was followed to a saddle. Halfway along, and roughly relaxed by the potential in the smaller cell, one hop whose saddle wasn't reached lies at 1.37 eV. The search broke down there, so that is no result. Every barrier, place, length and energy here, but the perfect crystal's, comes from structures that the learned potential relaxed and DFT didn't. Fixed settings of the search for hops, unless a run says otherwise: BFGS relaxes the defect's forms to 0.015 eV/Å or for 150 steps, whichever comes first. Each hop is first relaxed halfway along, in up to 5 of the roomiest ways past the atoms in between. Only hops that may bear on a barrier, and a few more, get a band, by one of those ways. Another way gets one only if its middle lies below that band's top, so a lower way can be missed. A band starts with 5 to 9 images between its ends, and has springs of 1 eV/Å² and the improved tangent. FIRE moves it to 0.3 eV/Å or for 25 steps, and then, with its top image climbing and looser limits for the others, to 0.04 eV/Å or for 80 steps. A band that passes a resting place is split there. A top image that hasn't settled is then moved on its own, by BFGS. A hop is given up if its ends relax to other places, if over 0.12 eV/Å is left on its top image, or if an atom jumps over 2.2 Å between images. In a larger cell BFGS relaxes each form and saddle to 0.01 eV/Å or for 110 steps, with a saddle kept from moving along its unstable mode, or along its band if none is found. It counts as lost there if its fastest atom's distance to one of its 4 nearest neighbours changes by over 0.3 Å. Any band still running 120 minutes into the search is stopped, and so is any relaxation at 180 minutes. Fixed settings of the denser bands in PET-OMat: up to 12 hops that still have no saddle, and may decide the easiest path or the barrier that was asked for, get such bands from two starts, and keep the lower. Those have 7 to 35 images between their ends, whatever number the run has set, and springs of 5 eV/Å². FIRE moves them whole for up to 250 steps, and only then do their top images climb, by BFGS. They are given up 220 minutes into the search, and in this potential the search's other two limits on time are 180 minutes longer than usual. Within one search, any second potential only recalculates the energies, with no atom moved, and its figures aren't given here.", "The remaining notes are on the crystal's structure and ground state.", "The crystal's relaxation began in space group P2_1/c with 76 atoms in the primitive cell, and didn't keep that symmetry."]}, "run_times": {"this_calculation": ["The learned potential PET-OMat, relaxations and nudged elastic bands for an interstitial's hops, then single points of the smaller cell in MACE-MPA-0 (153 atoms, at least 1 path, minima and saddles relaxed again with 305 atoms): 5.1 h on 16 vCPUs (AMD EPYC)."]}}